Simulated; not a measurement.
{"formula": "Ca2B2O5", "space_group": "P2_12_12_1", "property": "large polarons", "method": {"name": "r²SCAN, by Fröhlich's model and Feynman's solution of it, from the band masses, the Born charges and the vibrations at Γ", "program": "dft", "known_error": "In our tests on six simple semiconductors and halides, the electrons' coupling lay within 20% of the value that follows from measurements in five (listed by Devreese, arXiv:cond-mat/0004497) and was half of it in CuCl (whose measured phonon we took from memory), and holes, edges of d or f bands and compounds of Pb, Bi or Po weren't tested."}, "notes": ["Masses are in electron masses, at the polar phonons' energy from each band edge, and α is the Fröhlich coupling. The model leaves out short-range forces, which can trap a carrier whatever its α.", "Here k is in the reciprocal vectors of the cell that is given.", "The remaining notes are on the crystal's structure and ground state.", "The gap in r²SCAN is typically 20 to 30% too narrow, by our tests."], "structure": {"cell": {"a": 3.545, "b": 6.342, "c": 19.217}, "sites": [["Ca", "4a", 0.2045, 0.1988, 0.2893], ["Ca", "4a", 0.2027, 0.058, 0.5619], ["B", "4a", 0.1439, 0.4984, 0.5825], ["B", "4a", 0.1845, 0.2841, 0.8437], ["O", "4a", 0.0019, 0.2019, 0.9039], ["O", "4a", 0.1879, 0.5154, 0.3523], ["O", "4a", 0.2007, 0.4422, 0.5153], ["O", "4a", 0.2072, 0.3596, 0.635], ["O", "4a", 0.2094, 0.1745, 0.7832]], "relaxed_in": "r²SCAN", "starting_structure": "a measured one from the Crystallography Open Database"}, "values": {"electron_frohlich_coupling": 2.52, "electron_polaron_binding_meV": 173, "electron_polaron_mass_m_e": 0.93, "hole_frohlich_coupling": null, "hole_polaron_binding_meV": null, "hole_polaron_mass_m_e": null, "mean_longitudinal_polar_phonon_meV": 66}, "ground_state": {"method": "r²SCAN", "program": "dft", "energy_above_hull_meV_per_atom": 0, "magnetic_order": "none"}, "notes_on_the_results": {"notes": ["ε∞ is 2.77 and ε₀ is 7.40, and 1/ε∞ − 1/ε₀, as a mean over directions, is 0.226. The longitudinal polar modes that screen most lie between 46 and 178 meV. One mean stands for them only roughly.", "Electrons, at Γ: the conductivity mass is 0.56, and α uses ⟨√m⟩² = 0.55. Summed over the polar modes, α is 2.52, and with a mean phonon of 67 meV the length √(ħ/2mω) is 10.2 Å. The polaron is bound by 173 meV, and its mass is 0.93.", "Holes, at the zone-boundary point k = (0, 0.5, 0.5): by our interpolation, one of their bands is flat, or curves the other way, in some direction, so no mass is given, and the model isn't applied.", "Each band within 0.12 eV of an edge is calculated out to 0.4 Å⁻¹ from it, and interpolated smoothly between the calculated directions. The conductivity mass is from the carriers' mean squared speed in those bands, by Boltzmann's weights. Their kT is set to two fifths of the phonons' energy, so that a parabolic band's current would be carried at that energy.", "For the coupling and the range of masses, a band is taken as a parabola in each direction, which understates α and the polaron's mass where it flattens further out. Where it doesn't reach the phonons' energy, the parabola is fitted where it comes nearest to that, and is rough. In the coupling, a split-off band counts by its Boltzmann factor at 300 K, or is left out if it's over 0.04 eV away and flat in some direction. A polaron's mass is the conductivity mass times the factor that Feynman's whole solution gives for the ellipsoid that best fits its band."]}, "run_times": {"this_property": ["r²SCAN DFPT Γ-point phonons, permittivity and Born charges with their ground state (36 atoms, 24 k-points, further k-points of its own for the field's response): 2.2 min on 16 vCPUs (AMD EPYC).", "r²SCAN single point with band energies, 3 runs (36 atoms, 24 k-points): from 32 s (bands at 56 k-points) to 2.2 min (bands at 169 k-points) on 16 vCPUs, summing to 3.3 min.", "Together these used 89 vCPU-minutes."]}}